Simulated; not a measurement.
{"formula": "SrCaAu2Al2", "space_group": "P-3m1", "property": "Bader charges", "method": {"name": "r²SCAN, with Bader's analysis of the density", "program": "our DFT code", "known_error": "In our tests on over 100 crystals, our DFT code's and VASP's mean charges of an element differed by 0.01 e in the median, and by about 0.3 e at most, in perchlorates, where our DFT code's match a calculation with all the electrons."}, "notes": ["A Bader charge is not an oxidation state: in a salt it's usually smaller, and in an alloy it also counts how the atoms share the space.", "Our own script averages the atoms' charges, and gives any maximum of the density on a bond between two like atoms of a non-metal or metalloid to those atoms.", "Electrons between the atoms, as in an electride, count as an atom's unless the density has a maximum there.", "The values leave out spin–orbit coupling."], "values": {"mean_charges_e": {"Sr": 1.42, "Ca": 1.38, "Au": -2.37, "Al": 0.97}, "mean_basin_volumes_Å3": {"Sr": 20.3, "Ca": 13.1, "Au": 38.6, "Al": 16.1}}, "structure": {"cell": {"a": 4.534, "c": 8.017}, "sites": [["Sr", "1a", 0, 0, 0], ["Ca", "1b", 0, 0, 0.5], ["Au", "2d", "1/3", "2/3", 0.283], ["Al", "2d", "1/3", "2/3", 0.7158]], "relaxed_in": "r²SCAN", "starting_structure": "a calculated one from the Alexandria database"}, "ground_state": {"method": "r²SCAN", "program": "our DFT code", "energy_above_hull_meV_per_atom": 62, "magnetic_order": "none"}, "run_times": {"this_property": ["Our DFT code, r²SCAN single point with Bader charges (6 atoms, 847 k-points): 16 s on 4 vCPUs (AMD EPYC)."]}}